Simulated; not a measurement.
{"stack_from_the_bottom_up": "TiSi(010) | about 7.5 O atoms per nm² | TiSi(010)", "subject": "The electrical resistance and the adhesion of a join that holds foreign atoms, such as an etch, a precursor or the air leaves, as at the floor of a via in a chip's wiring.", "series": ["Conductors on both sides of about 7.5 O atoms per nm² (what changes is the conductor)", "O between two crystals of TiSi(010) (what changes is its amount)", "About 7.5 foreign atoms per nm² between two crystals of TiSi(010) (what changes is their element)"], "method": {"structure": "Plane-wave PAW r²SCAN in our DFT code, at 0 K, with a smooth cutoff centred on 540 eV and no spin–orbit coupling. The slab has 117 atoms and 65 Å², with vacuum beyond it and a dipole correction. Its crystals share one plane lattice, at which each bulk was relaxed along the normal. Each lead's outer planes keep that bulk's spacing, and the upper ones move as one block. The rest was relaxed with 14 k-points in the plane and 0.2 eV of Gaussian smearing, without spin.", "search": "The learned potentials PET-MAD-XS and PET-MAD proposed forms, in 1,260 relaxations and short anneals. Those varied each crystal's translation and twin, the foreign atoms' places, those of a compound's unlike atoms, and the number of each lead's atoms at its face (by whole formula units), which come from or go to its bulk. 2 of 4 independent searches ended within 0.01 J/m² of PET-MAD's lowest. r²SCAN relaxed 12 forms, and the lowest that kept both leads' crystals whole is given. The faces, their orientation and the repeat were chosen, and the foreign atoms were kept at the join and from forming a gas's molecules, so their loss wasn't tried.", "resistance": "Landauer transmission at zero bias between two semi-infinite perfect crystals, from plane-wave PAW DFT in our DFT code, in r²SCAN, PBEsol and LAK (the meta-GGA of Lebeda, Aschebrock and Kümmel), all on one structure. The junction's potential comes from a slab of 197 atoms, with about 15 Å or more of each crystal, k-points that span 38 Å or more, a Gaussian smearing of 0.1 eV and no search for lower electronic states. Each crystal's potential comes from a bulk run of its own. The plane waves fade out smoothly around 540 eV in r²SCAN, 510 eV in PBEsol and 570 eV in LAK. The conductance per area, G, is averaged over the electrons' energies at 300 K, with the atoms at rest, and is summed over 1,343 inequivalent k-points in r²SCAN, which the program refined. With G₁ and G₂ the perfect crystals' ballistic conductances, the specific resistance is 1/G − (1/G₁ + 1/G₂)/2, a formula that takes the arriving electrons' directions to be randomised. 1 fΩ m² is 10⁻¹⁵ Ω m².", "adhesion": "The work of separation is the least that was found for a cut at the join, with the foreign atoms free to take any place on either face, so a fast crack may need more. The leads' atoms only relax after each such move, though that can rebuild a face. None comes from or goes to the bulk on parting, so the faces keep any vacancies of the join. The potentials relaxed 993 partings, and r²SCAN their best 6. Those came from two independent searches, whose works differed by 0.09 J/m² (4.2%). They tried other places for the foreign atoms only in cuts that ran among them or within about a plane of the nearest, though then from any depth, and only relaxed the other cuts. Each half keeps the stack's plane lattice, and was shaken and relaxed by r²SCAN, with no other search for reconstructions. The energies are single points with 30 k-points and 0.15 eV of smearing, extrapolated to none, each with a search for lower electronic states, which tries other magnetic orders in r²SCAN only. PBEsol and RPBE use r²SCAN's structures, scaled evenly to their own mean volume of the two leads."}, "checks_and_errors": {"resistance": "This method missed its lab check. On sharp joins of 27 pairs of elemental metals, the main method differed from the resistances measured in cold, mostly sputtered multilayers by a factor of 1.8 on average, with 16 too high, and several off by over threefold. A magnet counted by a quarter of the sum of its two spins' resistances. Without the 4 pairs that mix most in those samples the mean factor was 1.6. Where two pairs' measurements differ by over 75%, it ordered them rightly 83% of the time. Through a layer of h-BN it was many orders of magnitude under the one measurement, whose transferred sheet may not have been in clean contact. We found no usable measurement for a conducting liner, a residue or a compound's join. As a second code, SIESTA with TBtrans repeated 88 of our smaller junctions in PBEsol, on the same structures and by the same formula. Of those, 53 had a liner or residue, and 81 were drawn at random. It gave no result on 2 more. It hadn't finished 2 more. Our DFT code's whole resistance differed from SIESTA's by a median 1.9%, and by at most 17%.", "adhesion": "Works of adhesion missed our lab check, on 12 similar pairs, nearly all with Cu. Clean cells at 0 K differed from the measurements, most of which were made hot, by 99% of their size on average (10 too high).", "our_tests_of_these_stacks": "In 12 stacks, longer leads with refined k-points moved the resistance by under 4%, but by 9% through graphene. In eight, denser k-points moved the work by under 1%. The structure is far less sure. Nearly tied forms have differed twofold in resistance. In ten such joins a repeat of 1.6 to 2 times the area, with nearly the same amount, changed the resistance by a median 11% and by up to 33%. It changed the work by a median 11% and by up to 43%, except that the weakest join's doubled. Those changes include any misses of the searches. In 12 drawn at random, a search of twice the effort from another seed ended over 0.01 J/m² lower twice and higher twice, by up to 0.09 J/m² (about 4% of a typical work). ", "limits": "A join with foreign atoms is in the lowest form that was found with the conductors' faces free to rearrange, and not as a process would leave it. Leads of one conductor are aligned or twinned, so their clean join has no ordinary grain boundary and little or no resistance, whereas two conductors' has its own. The repeat is too small for wide islands. Semilocal functionals can make an oxide or a halide conduct too well."}, "layers_in_r²SCAN": {"lower TiSi": {"crystal": "FeB type", "axes_of_its_indices_A": [6.5, 3.6, 5.0], "surface_cells": 2, "principal_strains_in_the_plane_percent": [0.0, 0.0], "strain_along_the_normal_percent": 0.0}, "O": {"atoms": {"O": 5}, "atoms_per_nm2": 7.7, "range_of_their_heights_A": 3.68}, "upper TiSi": {"crystal": "FeB type", "axes_of_its_indices_A": [6.5, 3.6, 5.0], "surface_cells": 2, "principal_strains_in_the_plane_percent": [0.0, 0.0], "strain_along_the_normal_percent": 0.0, "least_angle_between_its_closest_rows_and_those_of_the_crystal_below_deg": 0}, "the_conductor's_atoms_at_the_join_beyond_two_perfect_faces": 0}, "resistance": {"by_method": {"r²SCAN": {"specific_resistance_fOhm_m2": 6.28, "conductance_per_fOhm_m2": 0.09726, "perfect_crystal's_ballistic_conductance_per_fOhm_m2": 0.25, "percent_of_channels_reflected": 61.1, "program's_estimate_of_the_k_sum's_error_in_the_conductance_percent": 0.9}, "PBEsol": {"specific_resistance_fOhm_m2": 6.21, "conductance_per_fOhm_m2": 0.09927, "perfect_crystal's_ballistic_conductance_per_fOhm_m2": 0.259, "percent_of_channels_reflected": 61.6, "program's_estimate_of_the_k_sum's_error_in_the_conductance_percent": 0.9}, "LAK": {"specific_resistance_fOhm_m2": 6.32, "conductance_per_fOhm_m2": 0.09635, "perfect_crystal's_ballistic_conductance_per_fOhm_m2": 0.247, "percent_of_channels_reflected": 60.9, "program's_estimate_of_the_k_sum's_error_in_the_conductance_percent": 0.8}}, "range_across_methods_as_percent_of_their_mean": 1.9, "what_it_adds_to_a_via_of_10_by_10_nm_in_r²SCAN_ohm": 62.8}, "adhesion": {"the weakest cut": {"work_of_separation_J_m2": {"r²SCAN": 2.07, "PBEsol": 2.3, "RPBE": 1.47}, "O_atoms_on_each_half": {"lower": 2, "upper": 3}, "outer_layers_of_each_relaxed_half_ending_at_its_face": {"lower": "4 Si + 4 Ti / 5 Si + 4 Ti + 2 O (over 1.5 Å)", "upper": "4 Si + 4 Ti / 4 Ti + 3 Si + 1 O (over 0.6 Å) / 2 O"}, "work_functions_of_the_parted_faces_in_r²SCAN_eV": {"lower half": 4.36, "upper half": 4.41}}}, "other_low_forms": [{"r²SCAN_energy_over_the_given_form_J_m2": 0.022, "r²SCAN_specific_resistance_fOhm_m2": 7.16}, {"r²SCAN_energy_over_the_given_form_J_m2": 0.026, "r²SCAN_specific_resistance_fOhm_m2": 6.46}], "with_copper_for_comparison": {"Cu(111) | about 7.5 O atoms per nm² | Cu(111)": {"specific_resistance_fOhm_m2": {"r²SCAN": 1.27, "PBEsol": 1.19, "LAK": 1.32}, "work_of_separation_J_m2": {"r²SCAN": 1.55, "PBEsol": 1.49, "RPBE": 0.67}}}, "bonds_and_charges_in_r²SCAN": {"O": {"its_atoms": {"O": {"atoms": 5, "mean_bader_charge_e": -1.36, "mean_hirshfeld_moment_muB": 0.0}}, "their_neighbours": {"O-O": {"shortest_A": 2.5}, "O-Si": {"shortest_A": 1.69, "within_2.12_A": {"for_each_atom": 0.2, "mean_A": 1.69}}, "O-Ti": {"shortest_A": 1.92, "within_2.53_A": {"for_each_atom": 3.8, "mean_A": 2.01}}}, "the_leads'_atoms_within_its_range_of_heights": {"Si": {"atoms": 8, "mean_bader_charge_e": -0.72, "mean_hirshfeld_moment_muB": 0.0}, "Ti": {"atoms": 8, "mean_bader_charge_e": 1.46, "mean_hirshfeld_moment_muB": 0.0}}, "the_leads'_atoms_that_it_touches_beyond_that_range": {"Ti": {"atoms": 5, "mean_bader_charge_e": 1.41, "mean_hirshfeld_moment_muB": 0.0}}}, "the leads' deeper relaxed planes": {"lower TiSi": {"Si": {"atoms": 12, "mean_bader_charge_e": -1.23, "mean_hirshfeld_moment_muB": 0.0}, "Ti": {"atoms": 10, "mean_bader_charge_e": 1.26, "mean_hirshfeld_moment_muB": 0.0}}, "upper TiSi": {"Ti": {"atoms": 9, "mean_bader_charge_e": 1.26, "mean_hirshfeld_moment_muB": 0.0}, "Si": {"atoms": 12, "mean_bader_charge_e": -1.28, "mean_hirshfeld_moment_muB": 0.0}}}, "net_bader_charge_e_per_nm2": {"O": -10.4}}, "notes": ["From the bottom up, the repeat's layers of atoms around the O are 4 Si + 4 Ti / 4 Si + 4 Ti / 8 Si + 8 Ti + 5 O (over 3.7 Å) / 4 Si + 4 Ti / 4 Si + 4 Ti, with 1.9, 3.2, 3.1 and 1.9 Å between their mean heights. The plane there that the fewest bonds between the leads' atoms cross has 55% as many as in the lower crystal, counting a bond as fading from 2.64 to 2.95 Å.", "On parting, 1 Ti of the leads moved by over 1 Å (up to 1.3), and the work includes whatever that rebuilding gains.", "r²SCAN found moments of up to 0.4 μB in the stack, 0.4 μB in the lower half and 0.4 μB in the upper half, counting the slab's far faces. The other methods' single points lost them, so those moments may be an artefact of r²SCAN."], "structure": {"about": "The relaxed slab. Its first 24 atoms and its next 24 are perfect crystal, which the lower and the upper lead continue.", "cell_A": [[8.1992, 0.0, 0.0], [2.1266, 7.9186, 0.0], [0.0, 0.0, 39.0]], "atoms_A": [["Si", 1.396, 1.174, 10.131], ["Si", 6.559, 5.133, 10.131], ["Si", 6.375, 0.028, 10.131], ["Si", 3.339, 3.987, 10.131], ["Ti", 4.41, 6.526, 10.131], ["Ti", 7.446, 2.566, 10.131], ["Ti", 9.289, 5.51, 10.131], ["Ti", 4.126, 1.55, 10.131], ["Si", 7.892, 4.336, 8.316], ["Si", 2.729, 0.376, 8.316], ["Si", 2.914, 5.482, 8.316], ["Si", 5.95, 1.522, 8.316], ["Ti", 7.005, 6.903, 8.316], ["Ti", 1.843, 2.943, 8.316], ["Ti", 0.0, 0.0, 8.316], ["Ti", 5.163, 3.959, 8.316], ["Si", 1.396, 1.174, 6.5], ["Si", 6.559, 5.133, 6.5], ["Si", 6.375, 0.028, 6.5], ["Si", 3.339, 3.987, 6.5], ["Ti", 4.41, 6.526, 6.5], ["Ti", 7.446, 2.566, 6.5], ["Ti", 9.289, 5.51, 6.5], ["Ti", 4.126, 1.55, 6.5], ["Ti", 2.787, 5.457, 27.35], ["Ti", 5.823, 1.498, 27.35], ["Ti", 7.666, 4.441, 27.35], ["Ti", 2.503, 0.482, 27.35], ["Si", 3.574, 3.02, 27.35], ["Si", 8.737, 6.98, 27.35], ["Si", 8.553, 1.874, 27.35], ["Si", 5.516, 5.834, 27.35], ["Ti", 1.75, 3.048, 29.166], ["Ti", 6.913, 7.008, 29.166], ["Ti", 5.07, 4.064, 29.166], ["Ti", 8.106, 0.105, 29.166], ["Si", 9.162, 5.485, 29.166], ["Si", 3.999, 1.526, 29.166], ["Si", 4.183, 6.631, 29.166], ["Si", 7.219, 2.672, 29.166], ["Ti", 2.787, 5.457, 30.981], ["Ti", 5.823, 1.498, 30.981], ["Ti", 7.666, 4.441, 30.981], ["Ti", 2.503, 0.482, 30.981], ["Si", 3.574, 3.02, 30.981], ["Si", 8.737, 6.98, 30.981], ["Si", 8.553, 1.874, 30.981], ["Si", 5.516, 5.834, 30.981], ["Si", 1.371, 1.344, 17.663], ["Si", 6.408, 4.964, 17.549], ["Si", 3.443, 6.742, 17.826], ["Si", 3.38, 4.1, 17.562], ["Ti", 9.427, 7.753, 18.765], ["Ti", 7.338, 2.577, 17.474], ["Ti", 9.263, 5.36, 17.279], ["Ti", 4.239, 1.721, 17.479], ["Si", 7.839, 4.27, 15.571], ["Si", 2.681, 0.327, 15.648], ["Si", 3.035, 5.478, 15.574], ["Si", 5.946, 1.536, 15.539], ["Ti", 7.163, 6.897, 15.735], ["Ti", 1.874, 2.925, 15.634], ["Ti", 10.271, 7.887, 15.719], ["Ti", 5.147, 3.934, 15.554], ["Si", 1.399, 1.169, 13.797], ["Si", 6.565, 5.163, 13.788], ["Si", 6.391, 0.021, 13.77], ["Si", 3.318, 3.976, 13.755], ["Ti", 4.405, 6.531, 13.723], ["Ti", 7.445, 2.563, 13.73], ["Ti", 9.297, 5.471, 13.766], ["Ti", 4.114, 1.544, 13.763], ["Si", 7.882, 4.346, 11.949], ["Si", 2.725, 0.389, 11.948], ["Si", 2.909, 5.471, 11.944], ["Si", 5.945, 1.512, 11.946], ["Ti", 7.006, 6.91, 11.96], ["Ti", 1.831, 2.943, 11.95], ["Ti", 0.012, -0.005, 11.968], ["Ti", 5.168, 3.955, 11.96], ["Ti", 2.71, 5.406, 20.003], ["Ti", 5.823, 1.667, 20.222], ["Ti", 7.908, 4.451, 20.011], ["Ti", 2.388, 0.436, 19.959], ["Si", 3.563, 2.955, 19.86], ["Si", 5.71, 7.255, 17.853], ["Si", 8.557, 1.994, 19.865], ["Si", 5.124, 5.795, 19.583], ["Ti", 1.755, 2.996, 21.833], ["Ti", 6.997, 7.024, 21.801], ["Ti", 5.09, 4.083, 21.852], ["Ti", 7.928, 0.12, 21.777], ["Si", 9.229, 5.454, 21.983], ["Si", 3.921, 1.532, 21.852], ["Si", 4.088, 6.668, 21.845], ["Si", 7.291, 2.72, 21.921], ["Ti", 2.805, 5.459, 23.753], ["Ti", 5.807, 1.536, 23.715], ["Ti", 7.683, 4.445, 23.778], ["Ti", 2.498, 0.471, 23.703], ["Si", 3.566, 3.013, 23.691], ["Si", 8.724, 6.983, 23.723], ["Si", 8.544, 1.851, 23.702], ["Si", 5.518, 5.853, 23.684], ["Ti", 1.744, 3.047, 25.518], ["Ti", 6.908, 7.015, 25.522], ["Ti", 5.07, 4.062, 25.512], ["Ti", 8.108, 0.099, 25.521], ["Si", 9.17, 5.494, 25.55], ["Si", 3.991, 1.531, 25.526], ["Si", 4.197, 6.636, 25.531], ["Si", 7.222, 2.662, 25.539], ["O", 9.085, 5.735, 19.159], ["O", 8.405, 7.742, 20.484], ["O", 6.015, 1.355, 18.327], ["O", 6.367, 5.412, 20.659], ["O", 8.784, 7.191, 16.974]]}, "run_times": ["r²SCAN relaxation of a bulk crystal, in our DFT code (8 atoms): 23 s on 16 vCPUs (Intel Xeon).", "r²SCAN relaxation of the bulk crystals on their common plane lattice, in our DFT code (8 atoms): 83 s on 16 vCPUs (Intel Xeon).", "search for the stack's forms with the learned potentials PET-MAD-XS and PET-MAD, 4 runs (117 to 123 atoms): 1,684 to 4,523 s each on 16 vCPUs (AMD EPYC).", "r²SCAN relaxation of the stack, in our DFT code, 12 runs (115 to 123 atoms): 520 to 1,827 s each on 16 vCPUs (AMD EPYC, Intel Xeon).", "r²SCAN single point of a strained bulk crystal, in our DFT code (8 atoms): 80 s on 16 vCPUs (Intel Xeon).", "r²SCAN single point, in our DFT code, 3 runs (117 atoms): 1,340 to 2,823 s each on 32 vCPUs (AMD EPYC, Intel Xeon).", "search for the weakest cut with the learned potentials PET-MAD-XS and PET-MAD, 2 runs (117 atoms): 359 to 756 s each on 16 vCPUs (AMD EPYC, Intel Xeon).", "r²SCAN relaxation of one of the parted halves, in our DFT code, 12 runs (57 to 60 atoms): 76 to 655 s each on 16 vCPUs (AMD EPYC, Intel Xeon).", "r²SCAN single point, in our DFT code, 2 runs (58 to 59 atoms): 1,116 to 1,382 s each on 16 vCPUs (AMD EPYC).", "PBEsol relaxation of a bulk crystal, in our DFT code (8 atoms): 37 s on 16 vCPUs (AMD EPYC).", "PBEsol single point, in our DFT code, 2 runs (58 to 59 atoms): 386 to 454 s each on 16 vCPUs (Intel Xeon).", "RPBE relaxation of a bulk crystal, in our DFT code (8 atoms): 54 s on 16 vCPUs (Intel Xeon).", "RPBE single point, in our DFT code, 2 runs (58 to 59 atoms): 428 to 780 s each on 16 vCPUs (Intel Xeon).", "PBEsol single point, in our DFT code (117 atoms): 21 s on one H100.", "RPBE single point, in our DFT code (117 atoms): 29 s on one H100.", "r²SCAN transmission in our DFT code, 6 runs (197 atoms): 92 to 911 s each on one H100.", "PBEsol transmission in our DFT code, 2 runs (197 atoms): 86 to 705 s each on one H100.", "LAK transmission in our DFT code, 2 runs (197 atoms): 120 to 1,065 s each on one H100."]}